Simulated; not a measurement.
{"material": "Si₀.₉₃₇₅Sn₀.₀₆₂₅/Si₀.₂₁₈₇₅Ge₀.₆₈₇₅Sn₀.₀₉₃₇₅ on Si₀.₂₈₁₂₅Ge₀.₇₁₈₇₅(110)", "family": "junctions of silicon, germanium and tin", "design": {"substrate": "Si0.28125Ge0.71875", "face": "110", "first": "Si0.9375Sn0.0625", "second": "Si0.21875Ge0.6875Sn0.09375"}, "junction": "Si₀.₉₃₇₅Sn₀.₀₆₂₅/Si₀.₂₁₈₇₅Ge₀.₆₈₇₅Sn₀.₀₉₃₇₅ on Si₀.₂₈₁₂₅Ge₀.₇₁₈₇₅(110)", "substrate": "Si0.28125Ge0.71875", "face": "110", "method": "VASP. Each layer is strained to the substrate's lattice and relaxed in r²SCAN+rVV10. Its band edges are HSE06's, plus the shift that spin–orbit coupling gives the valence edge in r²SCAN. A superlattice of the two, relaxed in r²SCAN, lines them up. An alloy's conduction edge is the centre of its lowest unfolded valley. Its valence edge comes from the centre of its cell's three top levels, split again by the standard three-band formula, with its parents' calculated splitting under this strain and the cell's own strength of spin–orbit coupling.", "check_against_measurements": {"summary": "Against 19 measured junctions on (001), the barrier for holes missed by 0.10 eV on average, which passed narrowly. Most were measured by only one laboratory each, 17 have pure silicon as one side, and only three differ in tin, by up to 10%. The four barriers for electrons all join silicon to alloys with at most 35% germanium, so those in germanium-rich or tin alloys are unchecked, as are junctions of germanium with its tin alloys, the (110) face and the gaps.", "properties": {"barrier for holes": {"bar": "met", "least_change_taken_as_resolved": "0.2 eV"}, "barrier for electrons": {"bar": "missed, with only four measured junctions against the six needed, though those were 0.05 eV off on average", "least_change_taken_as_resolved": "0.2 eV"}}}, "limits": "The atoms are at rest and the interfaces abrupt. Each layer is taken as coherent and uniform, whether or not it could be grown so. This method's gaps are mostly too small, by up to about 0.3 eV in cubic III–V compounds, 0.5 in cubic II–VI ones and 0.9 in ZnO, so it can close a narrow gap that is really open. Against the centre of the top levels in cells of 256 atoms, in r²SCAN without spin–orbit coupling, an alloy's valence edge was mostly within 0.04 eV, but up to 0.12 too low in alloys of very unlike anions, whose highest, partly localised level lay up to 0.18 above it. The small cell also mixes the valleys, so the conduction edge can lie 0.3 eV above the cell's lowest level, and is then uncertain by about 0.1.", "definition": "A barrier is the step in energy that a carrier meets in passing from the first layer into the second, as the mean of the superlattice's two interfaces. For electrons it is the second layer's conduction edge less the first's, and for holes the first layer's valence edge less the second's.", "barriers_eV": {"HSE06": {"electrons": 0.277, "holes": -0.553}, "HSE06 with spin–orbit coupling": {"electrons": 0.277, "holes": -0.628}}, "alignment_as_calculated": "of type II, with electrons in the first layer and holes in the second, whose edges lie 0.28 eV apart", "first_layer": {"material": "Si0.9375Sn0.0625", "cell": "one special quasirandom structure of 32 atoms", "unstrained_a_by_Vegards_law_A": 5.5, "mean_strain_in_plane_percent": 1.62, "strain_along_growth_axis_percent": -0.78, "mean_tensile_stress_in_plane_GPa": 3.3, "mean_bond_lengths_A": {"Si–Si": 2.382, "Si–Sn": 2.544}, "band_gap_eV": {"HSE06": 0.916, "HSE06 with spin–orbit coupling": 0.904}, "HSE06_valleys_above_conduction_edge_eV": {"Δ": [0.0, 0.0, 0.02], "X": [0.14, 0.12, 0.03], "L": [0.68, 0.69, 0.94, 0.92], "Γ": [1.83]}, "splitting_of_top_two_valence_bands_from_its_parents_under_this_strain_eV": 0.175, "small_cells_own_highest_level_above_the_valence_edge_eV": 0.03, "structure_before_relaxing": {"cell_A": [[7.904, 0.0, 0.0], [0.0, 11.178, 0.0], [0.0, 0.0, 7.704]], "symbols": ["Si", "Si", "Si", "Si", "Si", "Si", "Si", "Si", "Si", "Si", "Si", "Si", "Si", "Sn", "Si", "Si", "Si", "Si", "Si", "Si", "Si", "Si", "Si", "Si", "Si", "Si", "Si", "Si", "Si", "Si", "Si", "Sn"], "positions_A": [[0.0, 0.0, 0.963], [0.0, 1.397, 2.889], [1.976, 2.794, 2.889], [1.976, 4.192, 0.963], [0.0, 0.0, 4.815], [0.0, 1.397, 6.741], [1.976, 2.794, 6.741], [1.976, 4.192, 4.815], [0.0, 5.589, 0.963], [0.0, 6.986, 2.889], [1.976, 8.384, 2.889], [1.976, 9.781, 0.963], [0.0, 5.589, 4.815], [0.0, 6.986, 6.741], [1.976, 8.384, 6.741], [1.976, 9.781, 4.815], [3.952, 0.0, 0.963], [3.952, 1.397, 2.889], [5.928, 2.794, 2.889], [5.928, 4.192, 0.963], [3.952, 0.0, 4.815], [3.952, 1.397, 6.741], [5.928, 2.794, 6.741], [5.928, 4.192, 4.815], [3.952, 5.589, 0.963], [3.952, 6.986, 2.889], [5.928, 8.384, 2.889], [5.928, 9.781, 0.963], [3.952, 5.589, 4.815], [3.952, 6.986, 6.741], [5.928, 8.384, 6.741], [5.928, 9.781, 4.815]]}, "structure_after_relaxing": {"cell_A": [[7.904, 0.0, 0.0], [0.0, 11.178, 0.0], [0.0, 0.0, 7.717]], "symbols": ["Si", "Si", "Si", "Si", "Si", "Si", "Si", "Si", "Si", "Si", "Si", "Si", "Si", "Sn", "Si", "Si", "Si", "Si", "Si", "Si", "Si", "Si", "Si", "Si", "Si", "Si", "Si", "Si", "Si", "Si", "Si", "Sn"], "positions_A": [[0.002, -0.01, 0.966], [0.021, 1.429, 2.876], [1.995, 2.788, 2.873], [1.991, 4.173, 0.982], [0.118, 0.09, 4.825], [0.021, 1.431, 6.772], [1.977, 2.812, 6.773], [1.991, 4.172, 4.804], [0.015, 5.454, 1.069], [0.02, 6.95, 2.87], [1.981, 8.375, 2.889], [1.997, 9.817, 0.983], [-0.001, 5.482, 4.711], [0.018, 6.98, 6.766], [2.091, 8.482, 6.751], [2.001, 9.826, 4.801], [3.95, 0.018, 0.99], [3.934, 1.438, 2.876], [5.91, 2.762, 2.894], [5.909, 4.167, 0.982], [3.84, 0.12, 4.806], [3.933, 1.434, 6.774], [5.929, 2.786, 6.751], [5.911, 4.171, 4.804], [3.929, 5.556, 0.968], [3.937, 6.964, 2.875], [5.931, 8.267, 2.786], [5.906, 9.805, 0.994], [3.95, 5.582, 4.82], [3.925, 6.972, 6.773], [5.802, 8.376, 6.872], [5.913, 9.821, 4.803]]}}, "second_layer": {"material": "Si0.21875Ge0.6875Sn0.09375", "cell": "one special quasirandom structure of 32 atoms", "unstrained_a_by_Vegards_law_A": 5.685, "mean_strain_in_plane_percent": -1.69, "strain_along_growth_axis_percent": 0.85, "mean_tensile_stress_in_plane_GPa": -2.9, "mean_bond_lengths_A": {"Ge–Ge": 2.436, "Ge–Sn": 2.557, "Si–Ge": 2.398, "Si–Si": 2.377, "Si–Sn": 2.531, "Sn–Sn": 2.676}, "band_gap_eV": {"HSE06": 0.64, "HSE06 with spin–orbit coupling": 0.552}, "HSE06_valleys_above_conduction_edge_eV": {"Δ": [0.21, 0.2, 0.0], "X": [0.28, 0.29, 0.06], "L": [0.34, 0.36, 0.07, 0.06], "Γ": [0.64]}, "splitting_of_top_two_valence_bands_from_its_parents_under_this_strain_eV": 0.113, "small_cells_own_highest_level_above_the_valence_edge_eV": 0.034, "structure_before_relaxing": {"cell_A": [[7.904, 0.0, 0.0], [0.0, 11.178, 0.0], [0.0, 0.0, 8.122]], "symbols": ["Ge", "Ge", "Si", "Sn", "Ge", "Ge", "Ge", "Ge", "Ge", "Si", "Ge", "Si", "Si", "Sn", "Ge", "Si", "Ge", "Ge", "Ge", "Ge", "Ge", "Ge", "Ge", "Ge", "Sn", "Ge", "Si", "Si", "Ge", "Ge", "Ge", "Ge"], "positions_A": [[0.0, 0.0, 1.015], [0.0, 1.397, 3.046], [1.976, 2.794, 3.046], [1.976, 4.192, 1.015], [0.0, 0.0, 5.076], [0.0, 1.397, 7.107], [1.976, 2.794, 7.107], [1.976, 4.192, 5.076], [0.0, 5.589, 1.015], [0.0, 6.986, 3.046], [1.976, 8.384, 3.046], [1.976, 9.781, 1.015], [0.0, 5.589, 5.076], [0.0, 6.986, 7.107], [1.976, 8.384, 7.107], [1.976, 9.781, 5.076], [3.952, 0.0, 1.015], [3.952, 1.397, 3.046], [5.928, 2.794, 3.046], [5.928, 4.192, 1.015], [3.952, 0.0, 5.076], [3.952, 1.397, 7.107], [5.928, 2.794, 7.107], [5.928, 4.192, 5.076], [3.952, 5.589, 1.015], [3.952, 6.986, 3.046], [5.928, 8.384, 3.046], [5.928, 9.781, 1.015], [3.952, 5.589, 5.076], [3.952, 6.986, 7.107], [5.928, 8.384, 7.107], [5.928, 9.781, 5.076]]}, "structure_after_relaxing": {"cell_A": [[7.904, 0.0, 0.0], [0.0, 11.178, 0.0], [0.0, 0.0, 8.108]], "symbols": ["Ge", "Ge", "Si", "Sn", "Ge", "Ge", "Ge", "Ge", "Ge", "Si", "Ge", "Si", "Si", "Sn", "Ge", "Si", "Ge", "Ge", "Ge", "Ge", "Ge", "Ge", "Ge", "Ge", "Sn", "Ge", "Si", "Si", "Ge", "Ge", "Ge", "Ge"], "positions_A": [[0.003, -0.036, 1.025], [0.016, 1.344, 3.072], [1.977, 2.68, 3.145], [1.905, 4.061, 1.053], [0.012, -0.036, 5.062], [-0.012, 1.317, 7.068], [1.956, 2.715, 6.978], [1.961, 4.172, 5.006], [-0.084, 5.626, 1.153], [-0.04, 7.015, 3.085], [1.929, 8.436, 3.062], [1.984, 9.786, 1.032], [-0.001, 5.554, 4.941], [-0.005, 6.969, 7.067], [2.031, 8.535, 7.078], [1.972, 9.811, 5.054], [3.952, -0.019, 1.044], [3.939, 1.367, 3.062], [5.93, 2.75, 3.061], [5.991, 4.091, 1.034], [3.945, -0.024, 5.045], [3.969, 1.349, 7.078], [5.956, 2.782, 7.073], [5.945, 4.19, 5.043], [4.023, 5.697, 1.009], [3.983, 7.118, 3.136], [5.966, 8.429, 3.052], [5.922, 9.773, 1.064], [3.955, 5.619, 5.049], [3.957, 7.101, 6.984], [5.873, 8.531, 7.096], [5.937, 9.787, 5.022]]}}, "superlattice_before_relaxing": {"cell_A": [[7.904, 0.0, 0.0], [0.0, 11.178, 0.0], [0.0, 0.0, 31.651]], "symbols": ["Si", "Si", "Si", "Si", "Si", "Si", "Si", "Si", "Si", "Si", "Si", "Si", "Si", "Sn", "Si", "Si", "Si", "Si", "Si", "Si", "Si", "Si", "Si", "Si", "Si", "Si", "Si", "Si", "Si", "Si", "Si", "Sn", "Si", "Si", "Si", "Si", "Si", "Si", "Si", "Si", "Si", "Si", "Si", "Si", "Si", "Sn", "Si", "Si", "Si", "Si", "Si", "Si", "Si", "Si", "Si", "Si", "Si", "Si", "Si", "Si", "Si", "Si", "Si", "Sn", "Ge", "Ge", "Si", "Sn", "Ge", "Ge", "Ge", "Ge", "Ge", "Si", "Ge", "Si", "Si", "Sn", "Ge", "Si", "Ge", "Ge", "Ge", "Ge", "Ge", "Ge", "Ge", "Ge", "Sn", "Ge", "Si", "Si", "Ge", "Ge", "Ge", "Ge", "Ge", "Ge", "Si", "Sn", "Ge", "Ge", "Ge", "Ge", "Ge", "Si", "Ge", "Si", "Si", "Sn", "Ge", "Si", "Ge", "Ge", "Ge", "Ge", "Ge", "Ge", "Ge", "Ge", "Sn", "Ge", "Si", "Si", "Ge", "Ge", "Ge", "Ge"], "positions_A": [[0.002, 11.168, 0.966], [0.021, 1.429, 2.876], [1.995, 2.788, 2.873], [1.991, 4.173, 0.982], [0.118, 0.09, 4.825], [0.021, 1.431, 6.772], [1.977, 2.812, 6.773], [1.991, 4.172, 4.804], [0.015, 5.454, 1.069], [0.02, 6.95, 2.87], [1.981, 8.375, 2.889], [1.997, 9.817, 0.983], [7.903, 5.482, 4.711], [0.018, 6.98, 6.766], [2.091, 8.482, 6.751], [2.001, 9.826, 4.801], [3.95, 0.018, 0.99], [3.934, 1.438, 2.876], [5.91, 2.762, 2.894], [5.909, 4.167, 0.982], [3.84, 0.12, 4.806], [3.933, 1.434, 6.774], [5.929, 2.786, 6.751], [5.911, 4.171, 4.804], [3.929, 5.556, 0.968], [3.937, 6.964, 2.875], [5.931, 8.267, 2.786], [5.906, 9.805, 0.994], [3.95, 5.582, 4.82], [3.925, 6.972, 6.773], [5.802, 8.376, 6.872], [5.913, 9.821, 4.803], [0.002, 11.168, 8.683], [0.021, 1.429, 10.594], [1.995, 2.788, 10.59], [1.991, 4.173, 8.699], [0.118, 0.09, 12.542], [0.021, 1.431, 14.49], [1.977, 2.812, 14.49], [1.991, 4.172, 12.521], [0.015, 5.454, 8.787], [0.02, 6.95, 10.588], [1.981, 8.375, 10.606], [1.997, 9.817, 8.701], [7.903, 5.482, 12.429], [0.018, 6.98, 14.483], [2.091, 8.482, 14.469], [2.001, 9.826, 12.519], [3.95, 0.018, 8.707], [3.934, 1.438, 10.593], [5.91, 2.762, 10.611], [5.909, 4.167, 8.699], [3.84, 0.12, 12.523], [3.933, 1.434, 14.491], [5.929, 2.786, 14.469], [5.911, 4.171, 12.521], [3.929, 5.556, 8.685], [3.937, 6.964, 10.592], [5.931, 8.267, 10.503], [5.906, 9.805, 8.711], [3.95, 5.582, 12.538], [3.925, 6.972, 14.49], [5.802, 8.376, 14.589], [5.913, 9.821, 12.52], [0.003, 11.142, 16.46], [0.016, 1.344, 18.507], [1.977, 2.68, 18.58], [1.905, 4.061, 16.488], [0.012, 11.142, 20.496], [7.892, 1.317, 22.502], [1.956, 2.715, 22.413], [1.961, 4.172, 20.44], [7.82, 5.626, 16.588], [7.864, 7.015, 18.519], [1.929, 8.436, 18.497], [1.984, 9.786, 16.467], [7.903, 5.554, 20.376], [7.899, 6.969, 22.501], [2.031, 8.535, 22.513], [1.972, 9.811, 20.488], [3.952, 11.159, 16.478], [3.939, 1.367, 18.496], [5.93, 2.75, 18.495], [5.991, 4.091, 16.469], [3.945, 11.154, 20.479], [3.969, 1.349, 22.513], [5.956, 2.782, 22.508], [5.945, 4.19, 20.477], [4.023, 5.697, 16.444], [3.983, 7.118, 18.57], [5.966, 8.429, 18.487], [5.922, 9.773, 16.498], [3.955, 5.619, 20.484], [3.957, 7.101, 22.419], [5.873, 8.531, 22.531], [5.937, 9.787, 20.457], [0.003, 11.142, 24.568], [0.016, 1.344, 26.615], [1.977, 2.68, 26.688], [1.905, 4.061, 24.596], [0.012, 11.142, 28.604], [7.892, 1.317, 30.61], [1.956, 2.715, 30.521], [1.961, 4.172, 28.549], [7.82, 5.626, 24.696], [7.864, 7.015, 26.628], [1.929, 8.436, 26.605], [1.984, 9.786, 24.575], [7.903, 5.554, 28.484], [7.899, 6.969, 30.61], [2.031, 8.535, 30.621], [1.972, 9.811, 28.596], [3.952, 11.159, 24.587], [3.939, 1.367, 26.605], [5.93, 2.75, 26.604], [5.991, 4.091, 24.577], [3.945, 11.154, 28.588], [3.969, 1.349, 30.621], [5.956, 2.782, 30.616], [5.945, 4.19, 28.586], [4.023, 5.697, 24.552], [3.983, 7.118, 26.679], [5.966, 8.429, 26.595], [5.922, 9.773, 24.606], [3.955, 5.619, 28.592], [3.957, 7.101, 30.527], [5.873, 8.531, 30.639], [5.937, 9.787, 28.565]]}, "superlattice_after_relaxing": {"cell_A": [[7.904, 0.0, 0.0], [0.0, 11.178, 0.0], [0.0, 0.0, 31.651]], "symbols": ["Si", "Si", "Si", "Si", "Si", "Si", "Si", "Si", "Si", "Si", "Si", "Si", "Si", "Sn", "Si", "Si", "Si", "Si", "Si", "Si", "Si", "Si", "Si", "Si", "Si", "Si", "Si", "Si", "Si", "Si", "Si", "Sn", "Si", "Si", "Si", "Si", "Si", "Si", "Si", "Si", "Si", "Si", "Si", "Si", "Si", "Sn", "Si", "Si", "Si", "Si", "Si", "Si", "Si", "Si", "Si", "Si", "Si", "Si", "Si", "Si", "Si", "Si", "Si", "Sn", "Ge", "Ge", "Si", "Sn", "Ge", "Ge", "Ge", "Ge", "Ge", "Si", "Ge", "Si", "Si", "Sn", "Ge", "Si", "Ge", "Ge", "Ge", "Ge", "Ge", "Ge", "Ge", "Ge", "Sn", "Ge", "Si", "Si", "Ge", "Ge", "Ge", "Ge", "Ge", "Ge", "Si", "Sn", "Ge", "Ge", "Ge", "Ge", "Ge", "Si", "Ge", "Si", "Si", "Sn", "Ge", "Si", "Ge", "Ge", "Ge", "Ge", "Ge", "Ge", "Ge", "Ge", "Sn", "Ge", "Si", "Si", "Ge", "Ge", "Ge", "Ge"], "positions_A": [[0.002, 11.153, 1.006], [0.025, 1.441, 2.877], [1.996, 2.796, 2.856], [1.993, 4.192, 0.978], [0.122, 0.093, 4.81], [0.022, 1.432, 6.752], [1.977, 2.812, 6.743], [1.995, 4.178, 4.783], [0.014, 5.472, 1.029], [0.024, 6.958, 2.839], [1.982, 8.374, 2.879], [1.99, 9.822, 0.988], [7.905, 5.486, 4.683], [0.019, 6.988, 6.742], [2.094, 8.49, 6.736], [2.004, 9.832, 4.786], [3.954, -0.007, 0.999], [3.935, 1.444, 2.859], [5.914, 2.763, 2.889], [5.915, 4.191, 1.004], [3.842, 0.125, 4.786], [3.937, 1.435, 6.755], [5.932, 2.788, 6.735], [5.912, 4.176, 4.792], [3.94, 5.552, 0.991], [3.936, 6.971, 2.872], [5.932, 8.261, 2.732], [5.918, 9.81, 0.948], [3.954, 5.587, 4.807], [3.929, 6.984, 6.745], [5.804, 8.389, 6.84], [5.916, 9.825, 4.755], [0.004, 11.175, 8.661], [0.024, 1.456, 10.55], [2.001, 2.808, 10.546], [1.995, 4.183, 8.656], [0.116, 0.083, 12.459], [0.012, 1.381, 14.405], [1.964, 2.712, 14.353], [1.996, 4.18, 12.481], [0.018, 5.461, 8.768], [0.023, 6.947, 10.582], [1.984, 8.371, 10.59], [1.998, 9.822, 8.688], [7.906, 5.486, 12.439], [0.007, 7.01, 14.488], [2.069, 8.523, 14.451], [1.993, 9.842, 12.488], [3.953, 0.022, 8.691], [3.935, 1.45, 10.572], [5.909, 2.778, 10.588], [5.911, 4.177, 8.674], [3.849, 0.11, 12.487], [3.949, 1.41, 14.453], [5.951, 2.745, 14.417], [5.914, 4.179, 12.507], [3.932, 5.561, 8.64], [3.936, 6.957, 10.542], [5.931, 8.256, 10.49], [5.91, 9.807, 8.697], [3.956, 5.595, 12.487], [3.938, 7.111, 14.326], [5.823, 8.445, 14.606], [5.927, 9.832, 12.496], [0.003, 11.155, 16.411], [0.011, 1.33, 18.497], [1.974, 2.666, 18.602], [1.904, 4.042, 16.506], [0.009, 11.141, 20.506], [7.892, 1.319, 22.521], [1.955, 2.722, 22.448], [1.956, 4.166, 20.461], [7.819, 5.604, 16.634], [7.858, 7.011, 18.549], [1.927, 8.436, 18.5], [1.992, 9.781, 16.457], [7.901, 5.553, 20.4], [7.899, 6.956, 22.525], [2.027, 8.527, 22.526], [1.968, 9.803, 20.499], [3.947, 11.185, 16.464], [3.938, 1.356, 18.51], [5.925, 2.75, 18.491], [5.983, 4.067, 16.438], [3.942, 11.146, 20.497], [3.965, 1.348, 22.529], [5.952, 2.782, 22.522], [5.945, 4.185, 20.483], [4.013, 5.697, 16.424], [3.985, 7.112, 18.57], [5.965, 8.438, 18.531], [5.91, 9.772, 16.544], [3.952, 5.615, 20.496], [3.951, 7.086, 22.449], [5.872, 8.516, 22.564], [5.935, 9.78, 20.501], [0.001, 11.136, 24.59], [0.014, 1.316, 26.66], [1.972, 2.658, 26.743], [1.904, 4.05, 24.65], [0.018, 11.149, 28.691], [7.906, 1.377, 30.694], [1.972, 2.822, 30.663], [1.957, 4.164, 28.596], [7.818, 5.618, 24.717], [7.859, 7.02, 26.634], [1.924, 8.441, 26.621], [1.983, 9.78, 24.586], [7.903, 5.551, 28.472], [7.911, 6.935, 30.604], [2.056, 8.488, 30.638], [1.979, 9.792, 28.628], [3.947, 11.155, 24.602], [3.936, 1.351, 26.628], [5.93, 2.733, 26.627], [5.986, 4.083, 24.602], [3.936, 11.161, 28.625], [3.952, 1.374, 30.656], [5.933, 2.824, 30.662], [5.945, 4.183, 28.598], [4.017, 5.697, 24.606], [3.983, 7.128, 26.741], [5.967, 8.443, 26.61], [5.917, 9.771, 24.623], [3.951, 5.609, 28.652], [3.945, 6.964, 30.694], [5.848, 8.459, 30.628], [5.928, 9.776, 28.595]]}, "run_times": ["r²SCAN+rVV10 relaxation of a strained layer in VASP, 2 runs (32 atoms): 920 to 2,539 s each on 16 vCPUs (AMD EPYC).", "r²SCAN and HSE06 levels of a strained layer in VASP, 2 runs (32 atoms): 623 to 4,258 s each on 16 vCPUs (AMD EPYC).", "r²SCAN levels of a strained layer, without and with spin–orbit coupling, in VASP, 2 runs (32 atoms): 246 to 1,065 s each on 16 vCPUs (AMD EPYC, Intel Xeon).", "r²SCAN relaxation of the superlattice in VASP (128 atoms): 2,478 s on 60 vCPUs (AMD EPYC)."]}